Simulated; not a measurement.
{"formula": "Mg2TiO4", "space_group": "Fd-3m", "property": "point defect", "of": {"defect": "Al on Mg's site"}, "method": {"name": "HSE06 supercell at one k-point, with the atoms held where r²SCAN left them after a search in PBEsol, and corrected for its size", "program": "VASP 6.6.1, with our DFT code for the band gap and the permittivities, and pydefect 0.10.1 for the correction"}, "notes": ["Charges from +1 to −1 were calculated, in a supercell of 84 atoms whose images lie 10.3 Å apart. There, at one mean-value k-point, away from Γ, VASP relaxed nine defect structures with PBEsol, and then, with r²SCAN, the best at each charge that the defect held. A relaxation stops, often at its first step in the second functional, once it is predicted to gain under 4 meV more in the first or 8 meV in the second, and that gain is counted. One that runs out of steps may have up to 50 meV left. The size correction (after Kumagai and Oba) uses a static permittivity of 9.6.", "The remaining notes are on the crystal's structure and ground state.", "In a wide-gap oxide of Ti, V, Nb, Ta, Mo or W, the gap in r²SCAN is typically 0 to 15% below the measured edge of absorption, by our tests."], "caution": "Some of these results are doubtful; see the notes after them.", "values": {"stable_charges": null, "transition_levels": null}, "structure": {"origin_choice": 2, "cell": {"a": 8.378}, "sites": [["Mg", "16c", 0, 0, 0], ["Ti", "8b", 0.375, 0.375, 0.375], ["O", "32e", 0.2482, 0.2482, 0.2482]], "relaxed_in": "r²SCAN", "starting_structure": "a calculated one from the Open Quantum Materials Database"}, "ground_state": {"method": "r²SCAN", "program": "our DFT code", "energy_above_hull_meV_per_atom": 0, "magnetic_order": "none"}, "notes_on_the_results": {"notes": ["VASP then ran HSE06 on three of the defect's structures and on the perfect cell, with the atoms held. Those are the states that were stable in r²SCAN or might become so, and the hybrid hasn't tested any other charge. The valence-band top is the perfect cell's highest level, moved by r²SCAN's step from its k-point to the true top, and the gap of 6.3 eV is HSE06's by our DFT code.", "Its levels in HSE06 aren't settled, since not every run finished soundly.", "Counting from the valence-band top, the study from r²SCAN's energies, in the same gap, has (+1/0) at 5.33 eV.", "These further numbers aren't settled. HSE06 has only a state at a charge of +1, and so no level."], "on_the_method": {"known_error": "Twenty donors' levels were 0.13 eV from measured ones on average, but the eight deeper than 0.1 eV were 0.3 off and the worst 1.2."}}, "run_times": {"this_property": ["Our DFT code, r²SCAN single point (14 atoms, 4×4×4 k-mesh): 5 s on 4 vCPUs (AMD EPYC).", "Our DFT code, HSE06 single point with band energies (14 atoms, 4×4×4 k-mesh, bands at 1 k-point): 31 s on 16 vCPUs (AMD EPYC).", "Our DFT code, r²SCAN single point with band energies (14 atoms, 5×5×5 k-mesh, bands at 4 k-points): 9 s on 4 vCPUs (AMD EPYC).", "Our DFT code, r²SCAN DFPT Γ-point phonons, permittivity and Born charges with their ground state (14 atoms, 4×4×4 k-mesh, further k-points of its own for the field's response): 22 s on 16 vCPUs (AMD EPYC).", "pydefect, finite-size charge corrections, 10 runs: 2 to 3 s each on 4 vCPUs (AMD EPYC), summing to 25 s.", "Its runs, timed or not, include those on the perfect crystal, and the semilocal search for the defect's structures."]}}